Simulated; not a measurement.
{"formula": "AgGaS2", "space_group": "I-42d", "property": "electronic permittivity and Born charges", "method": {"name": "HSE06 perturbation theory, with the ions held, on the structure from r²SCAN", "program": "dft", "known_error": "In our tests of HSE06 on 19 crystals without moments, the electronic permittivity was typically 2% from the measured one, and at worst 35% too low."}, "notes": ["The indices and the reflectance, at normal incidence, hold well below the gap and above the vibrations, and the polarisability is by Clausius and Mossotti's relation. A single permittivity is a mean over directions, and the single index and the reflectance follow from the mean electronic permittivity. The principal indices are listed lowest first, and the birefringence is their spread.", "Tensors have x along a and y in the plane of a and b, and a Born tensor is that of the atom at its site's listed position, with a row for each direction of the field.", "The structure's stability wasn't tested in HSE06.", "The remaining notes are on the crystal's structure and ground state.", "r²SCAN puts Cu's and Ag's filled d levels too high, so such a compound's gap is typically 0.6 to 1.1 eV too narrow, and can close."], "structure": {"cell": {"a": 5.758, "c": 10.384}, "sites": [["Ag", "4a", 0, 0, 0], ["Ga", "4b", 0, 0, 0.5], ["S", "8d", 0.2894, 0.25, 0.125]], "relaxed_in": "r²SCAN", "starting_structure": "a measured one from the Crystallography Open Database"}, "values": {"electronic_permittivity": 5.73, "refractive_index": 2.39, "principal_refractive_indices": [2.357, 2.412, 2.412], "birefringence": 0.055, "reflectance_below_the_gap": 0.169, "electronic_polarisability_Å3_per_formula_unit": 12.6, "electronic_permittivity_tensor": [[5.82, 0, 0], [0, 5.82, 0], [0, 0, 5.56]], "born_charges_e": [{"site": "Ag", "mean": 1.08, "tensor": [[1.17, -0.04, 0], [0.04, 1.17, 0], [0, 0, 0.9]]}, {"site": "Ga", "mean": 2.79, "tensor": [[2.74, -0.23, 0], [0.23, 2.74, 0], [0, 0, 2.88]]}, {"site": "S", "mean": -1.93, "tensor": [[-1.74, 0, 0], [0, -2.17, 0.74], [0, 0.64, -1.89]]}]}, "measured": ["The measured electronic permittivity is 5.7, a mean over directions (quoted by Ghosh et al., arXiv:2401.16805, 2024).", "The measured refractive index is 2.295, for light of 10.5 μm polarised along c, by refraction in a prism (quoted by Durvasula and Murarka, GACIAC HB-84-01, 1984).", "The measured refractive index is 2.349, for light of 10.5 μm polarised in the basal plane, by refraction in a prism (quoted by Durvasula and Murarka, GACIAC HB-84-01, 1984).", "An index that is measured with visible or near-infrared light lies above its long-wavelength limit, and the more so the nearer the light is to the gap.", "Measured: electronic permittivity 5.7 (optical reflectivity).", "Measured: refractive index 2.4 (chalcopyrite, mid-infrared).", "Measured: refractive index 2.32 (chalcopyrite).", "Measured: size of the birefringence 0.053 (single crystal, negative uniaxial).", "Measured: size of the birefringence 0.054 (ne < no)."], "ground_state": {"method": "r²SCAN", "program": "dft", "energy_above_hull_meV_per_atom": 0, "magnetic_order": "none"}, "run_times": {"this_property": ["HSE06 single point (8 atoms, 3×3×3 k-mesh): 43 s on 16 vCPUs (Intel Xeon).", "HSE06 DFPT permittivity and Born charges with their ground state (8 atoms, 3×3×3 k-mesh, 4×4×4 k-mesh for the field's response in a reduced basis, 2×2×2 k-mesh for the exact exchange in that response): 20 min on 16 vCPUs (Intel Xeon).", "Together these used 5.5 vCPU-hours."]}}